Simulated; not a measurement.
{"formula": "W3MoSe8", "space_group": "P-6m2", "property": "barrier to an ion's migration", "of": {"ion": "Se", "charge": -2, "mechanism": "vacancy", "path": "the easiest"}, "method": {"name": "a search for hops in the learned potential PET-MAD, which gave no path to be calculated in r²SCAN+rVV10", "program": "UPET 0.3.1 and ASE 3.30", "known_error": "For doubly charged ions in crystals without moments we have compared only four barriers with measurements, which plain r²SCAN missed by 0.1 to 0.3 eV, three of them too low."}, "notes": ["Within one search, any second potential only recalculates the energies, with no atom moved, and its figures aren't given here.", "The values leave out spin–orbit coupling."], "caution": "The crystal's structure or ground state is in some doubt; see the notes after the results.", "values": {"barrier_eV": null}, "structure": {"cell": {"a": 3.301, "c": 26.27}, "sites": [["W", "1a", 0, 0, 0], ["W", "2h", "1/3", "2/3", 0.2502], ["Mo", "1b", 0, 0, 0.5], ["Se", "2g", 0, 0, 0.1868], ["Se", "2g", 0, 0, 0.3136], ["Se", "2h", "1/3", "2/3", 0.0634], ["Se", "2h", "1/3", "2/3", 0.4369]], "relaxed_in": "r²SCAN+rVV10", "starting_structure": "a calculated one from the Alexandria database"}, "ground_state": {"method": "r²SCAN+rVV10", "program": "dft", "energy_above_hull_meV_per_atom": 1, "magnetic_order": "none"}, "notes_on_the_results": {"notes": ["No barrier is given, since in the learned potential PET-MAD the atoms round the vacancy rearrange too far for it to be followed from site to site. That rests on structures that the potential relaxed and DFT didn't.", "The remaining notes are on the crystal's structure and ground state.", "The crystal's relaxation began in space group P3m1 with 12 atoms in the primitive cell, and ended within 0.03 Å of the higher symmetry of space group P-6m2.", "At its size, the gap in r²SCAN+rVV10 is typically 20 to 40% too narrow, by our tests, and can be under half the real one."]}, "run_times": {"this_property": ["The learned potential PET-MAD, relaxations and nudged elastic bands for a vacancy's hops, unfinished (107 atoms): 3.6 min on 16 vCPUs (AMD EPYC)."]}}